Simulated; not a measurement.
{"formula": "CsAgAl2Br8", "space_group": "P-3", "property": "orbital make-up of the electronic states", "method": {"name": "r²SCAN+rVV10, with Löwdin's projections of the states", "program": "our DFT code", "known_error": "In our tests on 61 crystals, our DFT code and VASP agreed within 0.05 eV on a centre and 1 point on a share nine times in ten, but another choice of orbitals often changes a share by 10 to 60% of itself, and typically moves a centre by 0.1 eV, or by 0.3 for an early metal's d and 0.7 for a metal's p."}, "notes": ["Our DFT code projects the states on free atoms' orbitals, made orthogonal by Löwdin's method, and our own script averages over energy, so counts and shares are approximate.", "A shell's centre is the mean energy of the middle 80% of its filled states, over all its element's atoms, and its marks are the means around their 10% and 90% points. Its count includes its share of the bonds, so a formally empty shell has one too.", "Energies are from the valence-band top, and states are counted down to −12 eV, or −17 for Cs 5p, Al 3p and Br 4p. A shell may have gaps between its marks, so its centre is a mean and needn't be a level. Weight in a distant band can pull a mark far out, and the centre too.", "The shares of the highest filled and the lowest empty state are means over any states that are degenerate with them. Those within 0.3 eV can differ, since a flatter band nearby can outweigh that state.", "The empty d shell of Cs isn't projected on, so the other atoms' shares take in part of that weight.", "These states are calculated without spin–orbit coupling, which would split Br 4p and Cs 5p.", "The remaining notes are on the crystal's structure and ground state.", "r²SCAN+rVV10 puts Cu's and Ag's filled d levels too high, so such a compound's gap is typically 1 to 2 eV too narrow, and can close."], "caution": "Some of these results are doubtful; see the notes after them.", "values": {"filled_shells": {"Cs 5p": {"electrons_per_atom": 6.0, "centre_eV": -6.99, "lower_mark_eV": -7.0, "upper_mark_eV": -6.9}, "Ag 4d": {"electrons_per_atom": 9.9, "centre_eV": -1.79, "lower_mark_eV": -3.1, "upper_mark_eV": -0.3}, "Al 3p": {"electrons_per_atom": 1.6, "centre_eV": null, "lower_mark_eV": null, "upper_mark_eV": -2.0}, "Br 4p": {"electrons_per_atom": 5.4, "centre_eV": -2.0, "lower_mark_eV": -4.0, "upper_mark_eV": -0.7}}, "shares_within_0.3_eV_of_the_valence_band_top_percent": {"Br 4p": 59, "Ag 4d": 38, "Al 3p": 1, "the rest": 2}, "shares_within_0.3_eV_of_the_conduction_band_bottom_percent": {"Br 4p": 15, "Al 3p": 1, "the rest": 84}, "shares_of_the_highest_filled_state_percent": {"Br 4p": 63, "Ag 4d": 35, "the rest": 1}, "shares_of_the_lowest_empty_state_percent": {"Br 4p": 12, "the rest": 88}}, "structure": {"cell": {"a": 6.715, "c": 9.66}, "sites": [["Cs", "1a", 0, 0, 0], ["Ag", "1b", 0, 0, 0.5], ["Al", "2d", "1/3", "2/3", 0.2511], ["Br", "2d", "1/3", "2/3", 0.0123], ["Br", "6g", 0.0009, 0.3427, 0.3245]], "relaxed_in": "r²SCAN+rVV10", "starting_structure": "a calculated one from the Alexandria database"}, "ground_state": {"method": "r²SCAN+rVV10", "program": "our DFT code", "energy_above_hull_meV_per_atom": 0, "magnetic_order": "none"}, "notes_on_the_results": {"notes": ["Part of Al 3p lies far down, among the s bands, which pull its lower mark down to −14.3 eV, and can pull its centre too, which comes out at −6.94 eV, so neither is given as a value.", "The highest energy at which Cs 5p holds most of the states is −6.93 eV, and the next band begins 1.65 eV above that.", "The rest of the states lies in shells that aren't named, such as most elements' outer s, or in no orbital, as between the atoms. At the conduction-band bottom it is so large that the named shells are a poor description. Most metals' empty p shells aren't projected on, so their neighbours' counts and shares take in part of that weight."]}, "run_times": {"this_property": ["Our DFT code, r²SCAN+rVV10 single point with density of states (12 atoms, 75 k-points, 600-point k-mesh for the density of states): 16 s on 16 vCPUs (AMD EPYC)."]}}